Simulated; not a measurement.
{"formula": "Rh3Pt3Sn2", "space_group": "Pmmm", "property": "plasma frequency and Fermi velocity", "method": {"name": "r²SCAN", "program": "The DFT code and BoltzTraP2 26.3.1", "known_error": "In our tests on 28 metals, its plasma frequencies missed the measured ones by 13% in the median and were mostly too high, most of all in the magnets Fe and FeSn, at 1.7 and 2.6 times the measured."}, "notes": ["BoltzTraP2 interpolated the bands from 715 irreducible k-points. The sums over the Fermi surface are at 300 K, without spin–orbit coupling. The plasma frequency is Drude's, unscreened. All electrons are taken to have one mean free path λ, which isn't calculated. Correlations that make electrons heavier are left out."], "values": {"plasma_frequency_eV": 3.63, "rms_fermi_velocity_1e5_m_per_s": 3.47, "resistivity_times_mean_free_path_1e-16_ohm_m2": 13.5, "lowest_plasma_frequency_eV": 3.45, "highest_plasma_frequency_eV": 3.72, "resistivity_times_mean_free_path_along_best_axis_1e-16_ohm_m2": 12.8, "resistivity_times_mean_free_path_along_worst_axis_1e-16_ohm_m2": 14.7}, "structure": {"cell": {"a": 3.97, "b": 4.019, "c": 7.85}, "sites": [["Rh", "1a", 0, 0, 0], ["Rh", "1c", 0, 0, 0.5], ["Rh", "1f", 0.5, 0.5, 0], ["Pt", "1h", 0.5, 0.5, 0.5], ["Pt", "2r", 0, 0.5, 0.2481], ["Sn", "2s", 0.5, 0, 0.2451]], "relaxed_in": "r²SCAN", "starting_structure": "a calculated one from the Alexandria database"}, "ground_state": {"method": "r²SCAN", "program": "dft", "energy_above_hull_meV_per_atom": 3, "magnetic_order": "none"}, "notes_on_the_results": {"notes": ["The plasma frequency is 3.72 eV along a, 3.71 along b and 3.45 along c, with a root mean square of 3.63. On their own k-mesh, these sums have 0.66 states per eV and atom at the Fermi level.", "The resistivity times λ is 12.8 × 10⁻¹⁶ Ω m² along a, 13.1 along b and 14.7 along c, with a harmonic mean of 13.5."]}, "run_times": {"this_property": ["r²SCAN single point with band energies (8 atoms, 392 k-points, bands at 117 k-points): 24 s on 4 vCPUs (AMD EPYC).", "r²SCAN single point with band energies, 4 runs (8 atoms, 392 k-points): from 11 s (bands at 276 k-points) to 17 s (bands at 715 k-points) on 16 vCPUs (AMD EPYC), summing to 55 s.", "BoltzTraP2, band interpolation and Boltzmann transport, 3 runs (8 atoms, 8 bands): from 4 s (117 irreducible k-points) to 5 s (715 irreducible k-points) on 4 vCPUs (AMD EPYC), summing to 13 s.", "Together these used 17 vCPU-minutes."]}}